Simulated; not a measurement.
{"formula": "FeNi3", "space_group": "C2/m", "property": "magnetic moments under pressure", "method": {"name": "r²SCAN, from cells of slightly less and more volume with the shape and atoms relaxed, at 0 K", "program": "dft", "known_error": "In our tests of r²SCAN on three strongly magnetic metals, the net moment's fall with pressure was within 12% of the measured one in two of them, but three times too small in YFe₂, and in 29 crystals whose d ln m/d ln V was 1 or more, another meta-GGA found no magnetic order in half, and typically differed by a factor of two in the rest."}, "notes": ["The remaining notes are on the crystal's structure and ground state.", "r²SCAN puts the magnetic metals Cr, Fe and Co too low in energy beside many of their compounds, so one that has been made can seem unstable, most of all where that element is among its competing phases.", "r²SCAN can give a metal moments that are too large, or that the real one lacks, and can choose the wrong order."], "values": {"log_moment_slope_with_log_volume": 0.57, "hydrostatic_bulk_modulus_GPa": 204}, "structure": {"cell": {"a": 8.225, "b": 2.484, "c": 4.32, "beta": 99.79}, "sites": [["Fe", "2a", 0, 0, 0], ["Ni", "2d", 0, 0.5, 0.5], ["Ni", "4i", 0.2495, 0, 0.7445]], "relaxed_in": "r²SCAN", "starting_structure": "a calculated one from the Alexandria database"}, "ground_state": {"method": "r²SCAN", "program": "dft", "energy_above_hull_meV_per_atom": 83, "magnetic_order": "ferromagnetic"}, "notes_on_the_results": {"notes": ["With 2% less and more volume (steps of 0.02 in ln V), and the shape and atoms relaxed, in the same magnetic order, the pressure changes by +4.28 and −3.88 GPa, which is a bulk modulus of 204 GPa. Each 1% of volume changes a by 0.32%, b by 0.34% and c by 0.34%, and the angles too.", "The integral of the spin density's size, which is 1.47 μB per atom, changes by −1.14% when squeezed and by +1.14% when stretched, so d ln m/d ln V is 0.57. The net moment changes by −0.048 and +0.049 μB per formula unit.", "The remaining notes are on the crystal's structure and ground state.", "The crystal lies 83 meV per atom above another structure of this formula, a measured one (COD 9013941) in space group Pm-3m."]}, "run_times": {"this_property": ["r²SCAN relaxation in a fixed cell, 9 runs (4 atoms, 5,184 k-points, spin-polarised): from 32 s (1 step) to 55 s (3 steps) on 16 vCPUs (AMD EPYC), summing to 6.5 min."]}}